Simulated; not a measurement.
{"material": "amorphous Ti₀.₇Hf₀.₃O₂ on 4H-SiC", "family": "amorphous insulators on GaN and silicon carbide", "design": {"channel": "4H-SiC", "host": "Ti", "guest": "Hf", "share": 0.3, "nitrogen": 0}, "what": "one periodic stack of amorphous Ti₀.₇Hf₀.₃O₂ and 4H-SiC(0001), with two interfaces", "formula": "Hf10Ti23C120H24O78Si120", "method": "Quenched from the melt with the learned potential PET-MAD, and partly relaxed in r²SCAN with the channel's inner planes held. The barriers use this stack's line-up, HSE06 edges for the channel, and dielectric-dependent PBE0 edges for the vibrating glass. The channel is two mirrored halves, whose backs are capped with hydrogen and face each other across a gap.", "check_against_measurements": {"summary": "Barriers for holes were compared with 18 photoemission values from three groups, mostly of simple oxides on GaN. A change of insulator within one group's values was 0.63 eV off, against 1.03 eV for predicting no change, but among the metal oxides alone it was hardly better than predicting no change. Barriers for electrons failed the same check (1.6 eV off, no better than no change), and oxynitrides, the interface's own dipole and the other properties are unchecked.", "properties": {"barrier for holes": {"bar": "missed, with an error in a change of 0.63 eV, where 0.5 was allowed and predicting no change gives 1.03", "least_change_taken_as_resolved": "0.65 eV"}}, "failed": {"barrier for electrons": "an error in a change of 1.63 eV, against a bar of 0.50 and 1.60 for predicting no change"}}, "known_limit": "Against 12 measured cases on GaN and SiC, ten of this method's conduction edges were within about 0.8 eV, as often high as low. MgO's was about 3 eV too low, and that of an oxide of Al and Ti 1.5 eV too high. So a change in the barrier for electrons between insulators was no better than predicting none.", "caveats": ["By our own rule, a cell is partly crystallised if its cations' strongest Bragg peak is over half a perfect crystal's. Glassy ones have 0.15 to 0.4 of it, and some lie between.", "The hybrid's gaps of these glasses can miss those of real films by about 2 eV either way. Silica's is 9.9 eV against a measured 8.9 (Afanas'ev and Stesmans, 2000), and MgO's barriers on GaN are 2.3 eV for holes and 0.1 for electrons, against a measured 1.2 and 2.8 (Supardan and colleagues, 2019)."], "quench_ps": 13.8, "partly_crystallised": false, "strongest_bragg_peak_of_the_cations": 0.217, "barriers_ev": {"electrons": -0.486, "holes": 2.265}, "r2scan_gap_at_one_k_point_ev": 1.314, "largest_force_left_ev_angstrom": 0.112, "structure_from_learned_potential": {"lattice_angstrom": [[9.228, 5.328, 0.0], [-9.228, 5.328, 0.0], [0.0, 0.0, 45.54]], "sites_fractional": [["Si", 0.0031, 0.5024, 0.6002], ["Si", 0.1623, 0.8303, 0.6023], ["Si", 0.9993, 0.0011, 0.6025], ["Si", 0.1657, 0.3338, 0.6013], ["Si", 0.3359, 0.6699, 0.6015], ["Si", 0.3297, 0.168, 0.6034], ["Si", 0.5028, 0.5029, 0.6031], ["Si", 0.6643, 0.8346, 0.6023], ["Si", 0.5021, 0.0072, 0.602], ["Si", 0.666, 0.3368, 0.6013], ["Si", 0.834, 0.6659, 0.6021], ["Si", 0.8352, 0.1738, 0.602], ["C", 0.1692, 0.6687, 0.5875], ["C", 0.3308, 0.0006, 0.5894], ["C", 0.1654, 0.1675, 0.5878], ["C", 0.3352, 0.5012, 0.5888], ["C", 0.5006, 0.8383, 0.5881], ["C", 0.498, 0.3346, 0.5887], ["C", 0.6682, 0.6686, 0.5885], ["C", 0.832, 0.0027, 0.5894], ["C", 0.6682, 0.1713, 0.5877], ["C", 0.8343, 0.501, 0.5877], ["C", 0.998, 0.8336, 0.5883], ["C", 0.0017, 0.3359, 0.5871], ["Si", 0.1674, 0.6673, 0.5463], ["Si", 0.3326, 0.0, 0.5472], ["Si", 0.1666, 0.1667, 0.5467], ["Si", 0.3338, 0.4999, 0.5469], ["Si", 0.5001, 0.8345, 0.5467], ["Si", 0.4992, 0.3335, 0.5469], ["Si", 0.667, 0.6669, 0.5468], ["Si", 0.833, 0.0004, 0.5472], ["Si", 0.667, 0.1675, 0.5465], ["Si", 0.8333, 0.5001, 0.5463], ["Si", 0.9994, 0.8333, 0.5468], ["Si", 0.0002, 0.3335, 0.5461], ["C", 0.1667, 0.5, 0.5328], ["C", 0.3333, 0.8333, 0.5328], ["C", 0.1667, 1.0, 0.5328], ["C", 0.3333, 0.3333, 0.5328], ["C", 0.5, 0.6667, 0.5328], ["C", 0.5, 0.1667, 0.5328], ["C", 0.6667, 0.5, 0.5328], ["C", 0.8333, 0.8333, 0.5328], ["C", 0.6667, 1.0, 0.5328], ["C", 0.8333, 0.3333, 0.5328], ["C", 0.0, 0.6667, 0.5328], ["C", 0.0, 0.1667, 0.5328], ["Si", 0.1667, 0.5, 0.4912], ["Si", 0.3333, 0.8333, 0.4912], ["Si", 0.1667, 1.0, 0.4912], ["Si", 0.3333, 0.3333, 0.4912], ["Si", 0.5, 0.6667, 0.4912], ["Si", 0.5, 0.1667, 0.4912], ["Si", 0.6667, 0.5, 0.4912], ["Si", 0.8333, 0.8333, 0.4912], ["Si", 0.6667, 1.0, 0.4912], ["Si", 0.8333, 0.3333, 0.4912], ["Si", 0.0, 0.6667, 0.4912], ["Si", 0.0, 0.1667, 0.4912], ["C", 0.1667, 0.6667, 0.4773], ["C", 0.3333, 0.0, 0.4773], ["C", 0.1667, 0.1667, 0.4773], ["C", 0.3333, 0.5, 0.4773], ["C", 0.5, 0.8333, 0.4773], ["C", 0.5, 0.3333, 0.4773], ["C", 0.6667, 0.6667, 0.4773], ["C", 0.8333, 0.0, 0.4773], ["C", 0.6667, 0.1667, 0.4773], ["C", 0.8333, 0.5, 0.4773], ["C", 0.0, 0.8333, 0.4773], ["C", 0.0, 0.3333, 0.4773], ["Si", 0.1667, 0.6667, 0.4359], ["Si", 0.3333, 0.0, 0.4359], ["Si", 0.1667, 0.1667, 0.4359], ["Si", 0.3333, 0.5, 0.4359], ["Si", 0.5, 0.8333, 0.4359], ["Si", 0.5, 0.3333, 0.4359], ["Si", 0.6667, 0.6667, 0.4359], ["Si", 0.8333, 0.0, 0.4359], ["Si", 0.6667, 0.1667, 0.4359], ["Si", 0.8333, 0.5, 0.4359], ["Si", 0.0, 0.8333, 0.4359], ["Si", 0.0, 0.3333, 0.4359], ["C", 1.0, 0.5, 0.4222], ["C", 0.1667, 0.8333, 0.4222], ["C", 0.0, 0.0, 0.4222], ["C", 0.1667, 0.3333, 0.4222], ["C", 0.3333, 0.6667, 0.4222], ["C", 0.3333, 0.1667, 0.4222], ["C", 0.5, 0.5, 0.4222], ["C", 0.6667, 0.8333, 0.4222], ["C", 0.5, 1.0, 0.4222], ["C", 0.6667, 0.3333, 0.4222], ["C", 0.8333, 0.6667, 0.4222], ["C", 0.8333, 0.1667, 0.4222], ["Si", 1.0, 0.5, 0.3806], ["Si", 0.1667, 0.8333, 0.3806], ["Si", 0.0, 0.0, 0.3806], ["Si", 0.1667, 0.3333, 0.3806], ["Si", 0.3333, 0.6667, 0.3806], ["Si", 0.3333, 0.1667, 0.3806], ["Si", 0.5, 0.5, 0.3806], ["Si", 0.6667, 0.8333, 0.3806], ["Si", 0.5, 1.0, 0.3806], ["Si", 0.6667, 0.3333, 0.3806], ["Si", 0.8333, 0.6667, 0.3806], ["Si", 0.8333, 0.1667, 0.3806], ["C", 0.1667, 0.6667, 0.3668], ["C", 0.3333, 0.0, 0.3668], ["C", 0.1667, 0.1667, 0.3668], ["C", 0.3333, 0.5, 0.3668], ["C", 0.5, 0.8333, 0.3668], ["C", 0.5, 0.3333, 0.3668], ["C", 0.6667, 0.6667, 0.3668], ["C", 0.8333, 0.0, 0.3668], ["C", 0.6667, 0.1667, 0.3668], ["C", 0.8333, 0.5, 0.3668], ["C", 0.0, 0.8333, 0.3668], ["C", 0.0, 0.3333, 0.3668], ["H", 0.1667, 0.6667, 0.3433], ["H", 0.3333, 0.0, 0.3433], ["H", 0.1667, 0.1667, 0.3433], ["H", 0.3333, 0.5, 0.3433], ["H", 0.5, 0.8333, 0.3433], ["H", 0.5, 0.3333, 0.3433], ["H", 0.6667, 0.6667, 0.3433], ["H", 0.8333, 0.0, 0.3433], ["H", 0.6667, 0.1667, 0.3433], ["H", 0.8333, 0.5, 0.3433], ["H", 0.0, 0.8333, 0.3433], ["H", 0.0, 0.3333, 0.3433], ["Si", 0.9987, 0.4995, 0.9992], ["Si", 0.1612, 0.8392, 0.9964], ["Si", 0.9944, 0.002, 0.0005], ["Si", 0.1675, 0.3363, 0.9995], ["Si", 0.3342, 0.6698, 0.0001], ["Si", 0.3265, 0.1672, 0.9979], ["Si", 0.5, 0.5026, 0.0003], ["Si", 0.663, 0.8327, 0.0004], ["Si", 0.4995, 0.0025, 0.0006], ["Si", 0.6678, 0.3346, 0.9988], ["Si", 0.8304, 0.6667, 0.9989], ["Si", 0.832, 0.171, 0.9993], ["C", 0.1653, 0.6711, 0.0115], ["C", 0.3299, 0.0018, 0.0121], ["C", 0.164, 0.1684, 0.0138], ["C", 0.3337, 0.5027, 0.0141], ["C", 0.4982, 0.835, 0.0142], ["C", 0.4979, 0.3329, 0.0121], ["C", 0.6655, 0.6674, 0.0141], ["C", 0.8283, 0.0017, 0.0134], ["C", 0.6655, 0.1693, 0.0139], ["C", 0.8331, 0.5009, 0.0133], ["C", 0.9964, 0.8343, 0.0131], ["C", 0.0006, 0.3352, 0.0137], ["Si", 0.1662, 0.6679, 0.0543], ["Si", 0.3321, 0.0003, 0.0544], ["Si", 0.1665, 0.1671, 0.055], ["Si", 0.3334, 0.5004, 0.0553], ["Si", 0.4997, 0.8335, 0.0555], ["Si", 0.4995, 0.3328, 0.0545], ["Si", 0.6667, 0.6668, 0.0553], ["Si", 0.8323, 0.0004, 0.055], ["Si", 0.6667, 0.1675, 0.0551], ["Si", 0.8334, 0.5, 0.0548], ["Si", 0.9996, 0.8332, 0.0547], ["Si", 0.0002, 0.3336, 0.055], ["C", 0.1667, 0.5, 0.069], ["C", 0.3333, 0.8333, 0.069], ["C", 0.1667, 1.0, 0.069], ["C", 0.3333, 0.3333, 0.069], ["C", 0.5, 0.6667, 0.069], ["C", 0.5, 0.1667, 0.069], ["C", 0.6667, 0.5, 0.069], ["C", 0.8333, 0.8333, 0.069], ["C", 0.6667, 1.0, 0.069], ["C", 0.8333, 0.3333, 0.069], ["C", 0.0, 0.6667, 0.069], ["C", 0.0, 0.1667, 0.069], ["Si", 0.1667, 0.5, 0.1106], ["Si", 0.3333, 0.8333, 0.1106], ["Si", 0.1667, 1.0, 0.1106], ["Si", 0.3333, 0.3333, 0.1106], ["Si", 0.5, 0.6667, 0.1106], ["Si", 0.5, 0.1667, 0.1106], ["Si", 0.6667, 0.5, 0.1106], ["Si", 0.8333, 0.8333, 0.1106], ["Si", 0.6667, 1.0, 0.1106], ["Si", 0.8333, 0.3333, 0.1106], ["Si", 0.0, 0.6667, 0.1106], ["Si", 0.0, 0.1667, 0.1106], ["C", 0.1667, 0.6667, 0.1244], ["C", 0.3333, 0.0, 0.1244], ["C", 0.1667, 0.1667, 0.1244], ["C", 0.3333, 0.5, 0.1244], ["C", 0.5, 0.8333, 0.1244], ["C", 0.5, 0.3333, 0.1244], ["C", 0.6667, 0.6667, 0.1244], ["C", 0.8333, 0.0, 0.1244], ["C", 0.6667, 0.1667, 0.1244], ["C", 0.8333, 0.5, 0.1244], ["C", 0.0, 0.8333, 0.1244], ["C", 0.0, 0.3333, 0.1244], ["Si", 0.1667, 0.6667, 0.1659], ["Si", 0.3333, 0.0, 0.1659], ["Si", 0.1667, 0.1667, 0.1659], ["Si", 0.3333, 0.5, 0.1659], ["Si", 0.5, 0.8333, 0.1659], ["Si", 0.5, 0.3333, 0.1659], ["Si", 0.6667, 0.6667, 0.1659], ["Si", 0.8333, 0.0, 0.1659], ["Si", 0.6667, 0.1667, 0.1659], ["Si", 0.8333, 0.5, 0.1659], ["Si", 0.0, 0.8333, 0.1659], ["Si", 0.0, 0.3333, 0.1659], ["C", 1.0, 0.5, 0.1796], ["C", 0.1667, 0.8333, 0.1796], ["C", 0.0, 0.0, 0.1796], ["C", 0.1667, 0.3333, 0.1796], ["C", 0.3333, 0.6667, 0.1796], ["C", 0.3333, 0.1667, 0.1796], ["C", 0.5, 0.5, 0.1796], ["C", 0.6667, 0.8333, 0.1796], ["C", 0.5, 1.0, 0.1796], ["C", 0.6667, 0.3333, 0.1796], ["C", 0.8333, 0.6667, 0.1796], ["C", 0.8333, 0.1667, 0.1796], ["Si", 1.0, 0.5, 0.2212], ["Si", 0.1667, 0.8333, 0.2212], ["Si", 0.0, 0.0, 0.2212], ["Si", 0.1667, 0.3333, 0.2212], ["Si", 0.3333, 0.6667, 0.2212], ["Si", 0.3333, 0.1667, 0.2212], ["Si", 0.5, 0.5, 0.2212], ["Si", 0.6667, 0.8333, 0.2212], ["Si", 0.5, 1.0, 0.2212], ["Si", 0.6667, 0.3333, 0.2212], ["Si", 0.8333, 0.6667, 0.2212], ["Si", 0.8333, 0.1667, 0.2212], ["C", 0.1667, 0.6667, 0.235], ["C", 0.3333, 0.0, 0.235], ["C", 0.1667, 0.1667, 0.235], ["C", 0.3333, 0.5, 0.235], ["C", 0.5, 0.8333, 0.235], ["C", 0.5, 0.3333, 0.235], ["C", 0.6667, 0.6667, 0.235], ["C", 0.8333, 0.0, 0.235], ["C", 0.6667, 0.1667, 0.235], ["C", 0.8333, 0.5, 0.235], ["C", 0.0, 0.8333, 0.235], ["C", 0.0, 0.3333, 0.235], ["H", 0.1667, 0.6667, 0.2585], ["H", 0.3333, 0.0, 0.2585], ["H", 0.1667, 0.1667, 0.2585], ["H", 0.3333, 0.5, 0.2585], ["H", 0.5, 0.8333, 0.2585], ["H", 0.5, 0.3333, 0.2585], ["H", 0.6667, 0.6667, 0.2585], ["H", 0.8333, 0.0, 0.2585], ["H", 0.6667, 0.1667, 0.2585], ["H", 0.8333, 0.5, 0.2585], ["H", 0.0, 0.8333, 0.2585], ["H", 0.0, 0.3333, 0.2585], ["Ti", 0.8422, 0.0949, 0.8387], ["Ti", 0.8381, 0.3153, 0.9334], ["O", 0.4328, 0.0735, 0.6921], ["O", 0.8228, 0.4608, 0.9144], ["O", 0.6416, 0.8111, 0.9646], ["O", 0.6273, 0.649, 0.9113], ["O", 0.0162, 0.3404, 0.9131], ["O", 0.4787, 0.5747, 0.7352], ["O", 0.9874, 0.0059, 0.965], ["O", 0.6897, 0.1343, 0.6892], ["O", 0.7049, 0.1634, 0.9123], ["Ti", 0.0724, 0.2521, 0.8816], ["O", 0.208, 0.7863, 0.7945], ["Ti", 0.3331, 0.8822, 0.7626], ["O", 0.9143, 0.4826, 0.7984], ["O", 0.8183, 0.9393, 0.8089], ["Ti", 0.2058, 0.4116, 0.819], ["O", 0.0073, 0.6106, 0.7398], ["O", 0.6705, 0.5596, 0.8053], ["O", 0.4788, 0.0556, 0.7453], ["O", 0.1999, 0.6648, 0.9066], ["O", 0.3915, 0.2952, 0.7519], ["Ti", 0.3434, 0.7523, 0.8252], ["O", 0.9686, 0.76, 0.8273], ["O", 0.3192, 0.1717, 0.6391], ["O", 0.7592, 0.752, 0.8524], ["O", 0.3157, 0.2825, 0.6969], ["Hf", 0.5268, 0.4903, 0.7713], ["O", 0.5412, 0.8259, 0.6943], ["O", 0.0003, 0.0715, 0.8565], ["Hf", 0.1518, 0.1413, 0.6672], ["O", 0.3419, 0.6652, 0.9637], ["O", 0.6978, 0.4908, 0.7461], ["O", 0.9112, 0.8943, 0.9077], ["O", 0.5213, 0.8221, 0.9117], ["O", 0.1391, 0.7513, 0.694], ["O", 0.4668, 0.8681, 0.7926], ["O", 0.1855, 0.3533, 0.9638], ["O", 0.0034, 0.4887, 0.9629], ["Ti", 0.0191, 0.6532, 0.6639], ["Hf", 0.092, 0.9784, 0.9336], ["O", 0.8344, 0.6443, 0.6386], ["O", 0.4635, 0.7028, 0.8445], ["Ti", 0.6822, 0.5302, 0.6674], ["O", 0.1343, 0.7998, 0.6375], ["Hf", 0.6698, 0.9397, 0.7819], ["O", 0.1293, 0.0051, 0.7009], ["O", 0.6418, 0.8175, 0.638], ["O", 0.5212, 0.5208, 0.6396], ["O", 0.3632, 0.4587, 0.798], ["Ti", 0.5812, 0.1844, 0.6656], ["Ti", 0.2705, 0.8395, 0.8912], ["O", 0.866, 0.6288, 0.6923], ["Ti", 0.001, 0.3299, 0.6615], ["Ti", 0.3292, 0.3225, 0.9343], ["O", 0.4035, 0.0008, 0.9101], ["Ti", 0.0119, 0.6806, 0.7956], ["O", 0.4878, 0.349, 0.9177], ["O", 0.1685, 0.1805, 0.9114], ["O", 0.303, 0.555, 0.6901], ["O", 0.201, 0.9414, 0.7485], ["Ti", 0.1504, 0.5895, 0.7177], ["O", 0.8303, 0.1879, 0.964], ["O", 0.0124, 0.5054, 0.6363], ["Hf", 0.1711, 0.5157, 0.936], ["O", 0.1903, 0.5711, 0.8225], ["O", 0.6178, 0.6378, 0.6875], ["O", 0.2182, 0.3623, 0.8583], ["O", 0.8486, 0.2044, 0.6377], ["O", 0.3169, 0.8555, 0.8523], ["O", 0.0445, 0.2977, 0.796], ["O", 0.3033, 0.1684, 0.9618], ["O", 0.5202, 0.0408, 0.6374], ["O", 0.8265, 0.3161, 0.7462], ["Hf", 0.6093, 0.7708, 0.8752], ["O", 0.0071, 0.006, 0.6379], ["O", 0.3521, 0.6724, 0.6373], ["O", 0.1489, 0.8584, 0.9607], ["O", 0.9981, 0.4715, 0.6893], ["O", 0.3205, 0.7608, 0.7354], ["Ti", 0.804, 0.4512, 0.7242], ["O", 0.681, 0.343, 0.9625], ["Ti", 0.5538, 0.9948, 0.7114], ["Ti", 0.3095, 0.4362, 0.7168], ["O", 0.6719, 0.9577, 0.7385], ["O", 0.3421, 0.5016, 0.9197], ["O", 0.1274, 0.883, 0.8914], ["O", 0.5078, 0.0013, 0.965], ["O", 0.1653, 0.4471, 0.7371], ["Ti", 0.6483, 0.7659, 0.7244], ["O", 0.659, 0.3455, 0.6375], ["O", 0.1514, 0.3254, 0.6377], ["O", 0.7554, 0.1415, 0.8025], ["O", 0.8143, 0.6533, 0.9635], ["O", 0.6546, 0.3721, 0.691], ["Ti", 0.8903, 0.3176, 0.7838], ["O", 0.8344, 0.8313, 0.7212], ["O", 0.0328, 0.2226, 0.6862], ["O", 0.9252, 0.7581, 0.7729], ["O", 0.6559, 0.7443, 0.7706], ["Hf", 0.9633, 0.8762, 0.8678], ["Ti", 0.7956, 0.7457, 0.8065], ["Ti", 0.4955, 0.6902, 0.6625], ["O", 0.5036, 0.5068, 0.9635], ["Hf", 0.6857, 0.502, 0.9339], ["O", 0.698, 0.9769, 0.8617], ["Ti", 0.5136, 0.6742, 0.9389], ["Hf", 0.3321, 0.1286, 0.7247], ["O", 0.9328, 0.2627, 0.8576], ["Ti", 0.5549, 0.0043, 0.9273], ["Hf", 0.01, 0.8059, 0.7245]]}, "structure_after_r2scan": {"lattice_angstrom": [[9.228, 5.328, 0.0], [-9.228, 5.328, 0.0], [0.0, 0.0, 45.54]], "sites_fractional": [["Si", 0.0038, 0.4993, 0.5996], ["Si", 0.1631, 0.8287, 0.6017], ["Si", 0.9995, 0.9984, 0.6023], ["Si", 0.1664, 0.3311, 0.6012], ["Si", 0.3368, 0.6677, 0.6015], ["Si", 0.3306, 0.1658, 0.603], ["Si", 0.5026, 0.5006, 0.6026], ["Si", 0.6655, 0.8325, 0.6021], ["Si", 0.503, 0.0047, 0.6021], ["Si", 0.6661, 0.3341, 0.6015], ["Si", 0.8345, 0.6633, 0.6015], ["Si", 0.8353, 0.171, 0.602], ["C", 0.17, 0.6669, 0.5875], ["C", 0.3321, 0.9988, 0.5894], ["C", 0.1659, 0.1651, 0.5878], ["C", 0.335, 0.4991, 0.5887], ["C", 0.5015, 0.8364, 0.5883], ["C", 0.4988, 0.3328, 0.5887], ["C", 0.6686, 0.6668, 0.5884], ["C", 0.8326, 0.0007, 0.5895], ["C", 0.6687, 0.1693, 0.5879], ["C", 0.8348, 0.4983, 0.5876], ["C", 0.9985, 0.8318, 0.5881], ["C", 0.0019, 0.3328, 0.5871], ["Si", 0.1677, 0.6669, 0.5462], ["Si", 0.3328, 0.9996, 0.5471], ["Si", 0.1666, 0.1663, 0.5466], ["Si", 0.3337, 0.4995, 0.5468], ["Si", 0.5002, 0.8342, 0.5467], ["Si", 0.4993, 0.3332, 0.5469], ["Si", 0.6671, 0.6667, 0.5467], ["Si", 0.833, 0.0001, 0.5471], ["Si", 0.6672, 0.1672, 0.5465], ["Si", 0.8333, 0.4994, 0.5462], ["Si", 0.9995, 0.8331, 0.5466], ["Si", 0.0002, 0.3329, 0.546], ["C", 0.1667, 0.5, 0.5328], ["C", 0.3333, 0.8333, 0.5328], ["C", 0.1667, 1.0, 0.5328], ["C", 0.3333, 0.3333, 0.5328], ["C", 0.5, 0.6667, 0.5328], ["C", 0.5, 0.1667, 0.5328], ["C", 0.6667, 0.5, 0.5328], ["C", 0.8333, 0.8333, 0.5328], ["C", 0.6667, 1.0, 0.5328], ["C", 0.8333, 0.3333, 0.5328], ["C", 0.0, 0.6667, 0.5328], ["C", 0.0, 0.1667, 0.5328], ["Si", 0.1667, 0.5, 0.4912], ["Si", 0.3333, 0.8333, 0.4912], ["Si", 0.1667, 1.0, 0.4912], ["Si", 0.3333, 0.3333, 0.4912], ["Si", 0.5, 0.6667, 0.4912], ["Si", 0.5, 0.1667, 0.4912], ["Si", 0.6667, 0.5, 0.4912], ["Si", 0.8333, 0.8333, 0.4912], ["Si", 0.6667, 1.0, 0.4912], ["Si", 0.8333, 0.3333, 0.4912], ["Si", 0.0, 0.6667, 0.4912], ["Si", 0.0, 0.1667, 0.4912], ["C", 0.1667, 0.6667, 0.4773], ["C", 0.3333, 0.0, 0.4773], ["C", 0.1667, 0.1667, 0.4773], ["C", 0.3333, 0.5, 0.4773], ["C", 0.5, 0.8333, 0.4773], ["C", 0.5, 0.3333, 0.4773], ["C", 0.6667, 0.6667, 0.4773], ["C", 0.8333, 0.0, 0.4773], ["C", 0.6667, 0.1667, 0.4773], ["C", 0.8333, 0.5, 0.4773], ["C", 0.0, 0.8333, 0.4773], ["C", 0.0, 0.3333, 0.4773], ["Si", 0.1667, 0.6667, 0.4359], ["Si", 0.3333, 0.0, 0.4359], ["Si", 0.1667, 0.1667, 0.4359], ["Si", 0.3333, 0.5, 0.4359], ["Si", 0.5, 0.8333, 0.4359], ["Si", 0.5, 0.3333, 0.4359], ["Si", 0.6667, 0.6667, 0.4359], ["Si", 0.8333, 0.0, 0.4359], ["Si", 0.6667, 0.1667, 0.4359], ["Si", 0.8333, 0.5, 0.4359], ["Si", 0.0, 0.8333, 0.4359], ["Si", 0.0, 0.3333, 0.4359], ["C", 1.0, 0.5, 0.4222], ["C", 0.1667, 0.8333, 0.4222], ["C", 0.0, 0.0, 0.4222], ["C", 0.1667, 0.3333, 0.4222], ["C", 0.3333, 0.6667, 0.4222], ["C", 0.3333, 0.1667, 0.4222], ["C", 0.5, 0.5, 0.4222], ["C", 0.6667, 0.8333, 0.4222], ["C", 0.5, 1.0, 0.4222], ["C", 0.6667, 0.3333, 0.4222], ["C", 0.8333, 0.6667, 0.4222], ["C", 0.8333, 0.1667, 0.4222], ["Si", 1.0, 0.5, 0.3806], ["Si", 0.1667, 0.8333, 0.3806], ["Si", 0.0, 0.0, 0.3806], ["Si", 0.1667, 0.3333, 0.3806], ["Si", 0.3333, 0.6667, 0.3806], ["Si", 0.3333, 0.1667, 0.3806], ["Si", 0.5, 0.5, 0.3806], ["Si", 0.6667, 0.8333, 0.3806], ["Si", 0.5, 1.0, 0.3806], ["Si", 0.6667, 0.3333, 0.3806], ["Si", 0.8333, 0.6667, 0.3806], ["Si", 0.8333, 0.1667, 0.3806], ["C", 0.1667, 0.6667, 0.3668], ["C", 0.3333, 0.0, 0.3668], ["C", 0.1667, 0.1667, 0.3668], ["C", 0.3333, 0.5, 0.3668], ["C", 0.5, 0.8333, 0.3668], ["C", 0.5, 0.3333, 0.3668], ["C", 0.6667, 0.6667, 0.3668], ["C", 0.8333, 0.0, 0.3668], ["C", 0.6667, 0.1667, 0.3668], ["C", 0.8333, 0.5, 0.3668], ["C", 0.0, 0.8333, 0.3668], ["C", 0.0, 0.3333, 0.3668], ["H", 0.1667, 0.6667, 0.3433], ["H", 0.3333, 0.0, 0.3433], ["H", 0.1667, 0.1667, 0.3433], ["H", 0.3333, 0.5, 0.3433], ["H", 0.5, 0.8333, 0.3433], ["H", 0.5, 0.3333, 0.3433], ["H", 0.6667, 0.6667, 0.3433], ["H", 0.8333, 0.0, 0.3433], ["H", 0.6667, 0.1667, 0.3433], ["H", 0.8333, 0.5, 0.3433], ["H", 0.0, 0.8333, 0.3433], ["H", 0.0, 0.3333, 0.3433], ["Si", 0.9993, 0.497, 0.9995], ["Si", 0.1632, 0.8358, 0.9979], ["Si", 0.996, 0.9998, 0.0008], ["Si", 0.1678, 0.3338, 0.9999], ["Si", 0.3343, 0.667, 0.0005], ["Si", 0.3272, 0.1648, 0.9987], ["Si", 0.5, 0.5, 0.0012], ["Si", 0.6635, 0.831, 0.0008], ["Si", 0.5007, 0.0003, 0.0011], ["Si", 0.6685, 0.332, 0.9994], ["Si", 0.8306, 0.6639, 0.9995], ["Si", 0.8329, 0.1688, 1.0], ["C", 0.1658, 0.6681, 0.0119], ["C", 0.3317, 0.0003, 0.0126], ["C", 0.1648, 0.1666, 0.014], ["C", 0.3338, 0.5005, 0.0143], ["C", 0.4983, 0.8328, 0.0144], ["C", 0.4986, 0.331, 0.0123], ["C", 0.6661, 0.666, 0.0143], ["C", 0.8294, 0.9997, 0.0134], ["C", 0.6662, 0.1671, 0.0142], ["C", 0.834, 0.4988, 0.0134], ["C", 0.9971, 0.832, 0.0134], ["C", 0.0012, 0.3332, 0.0139], ["Si", 0.1662, 0.6671, 0.0545], ["Si", 0.3326, 0.0001, 0.0547], ["Si", 0.1665, 0.1668, 0.0552], ["Si", 0.3334, 0.5, 0.0555], ["Si", 0.4996, 0.8329, 0.0556], ["Si", 0.4996, 0.3324, 0.0547], ["Si", 0.6667, 0.6666, 0.0554], ["Si", 0.8324, 0.9999, 0.0551], ["Si", 0.6668, 0.1671, 0.0553], ["Si", 0.8337, 0.4996, 0.0549], ["Si", 0.9994, 0.8326, 0.0548], ["Si", 0.0002, 0.3332, 0.0551], ["C", 0.1667, 0.5, 0.069], ["C", 0.3333, 0.8333, 0.069], ["C", 0.1667, 1.0, 0.069], ["C", 0.3333, 0.3333, 0.069], ["C", 0.5, 0.6667, 0.069], ["C", 0.5, 0.1667, 0.069], ["C", 0.6667, 0.5, 0.069], ["C", 0.8333, 0.8333, 0.069], ["C", 0.6667, 1.0, 0.069], ["C", 0.8333, 0.3333, 0.069], ["C", 0.0, 0.6667, 0.069], ["C", 0.0, 0.1667, 0.069], ["Si", 0.1667, 0.5, 0.1106], ["Si", 0.3333, 0.8333, 0.1106], ["Si", 0.1667, 1.0, 0.1106], ["Si", 0.3333, 0.3333, 0.1106], ["Si", 0.5, 0.6667, 0.1106], ["Si", 0.5, 0.1667, 0.1106], ["Si", 0.6667, 0.5, 0.1106], ["Si", 0.8333, 0.8333, 0.1106], ["Si", 0.6667, 1.0, 0.1106], ["Si", 0.8333, 0.3333, 0.1106], ["Si", 0.0, 0.6667, 0.1106], ["Si", 0.0, 0.1667, 0.1106], ["C", 0.1667, 0.6667, 0.1244], ["C", 0.3333, 0.0, 0.1244], ["C", 0.1667, 0.1667, 0.1244], ["C", 0.3333, 0.5, 0.1244], ["C", 0.5, 0.8333, 0.1244], ["C", 0.5, 0.3333, 0.1244], ["C", 0.6667, 0.6667, 0.1244], ["C", 0.8333, 0.0, 0.1244], ["C", 0.6667, 0.1667, 0.1244], ["C", 0.8333, 0.5, 0.1244], ["C", 0.0, 0.8333, 0.1244], ["C", 0.0, 0.3333, 0.1244], ["Si", 0.1667, 0.6667, 0.1659], ["Si", 0.3333, 0.0, 0.1659], ["Si", 0.1667, 0.1667, 0.1659], ["Si", 0.3333, 0.5, 0.1659], ["Si", 0.5, 0.8333, 0.1659], ["Si", 0.5, 0.3333, 0.1659], ["Si", 0.6667, 0.6667, 0.1659], ["Si", 0.8333, 0.0, 0.1659], ["Si", 0.6667, 0.1667, 0.1659], ["Si", 0.8333, 0.5, 0.1659], ["Si", 0.0, 0.8333, 0.1659], ["Si", 0.0, 0.3333, 0.1659], ["C", 1.0, 0.5, 0.1796], ["C", 0.1667, 0.8333, 0.1796], ["C", 0.0, 0.0, 0.1796], ["C", 0.1667, 0.3333, 0.1796], ["C", 0.3333, 0.6667, 0.1796], ["C", 0.3333, 0.1667, 0.1796], ["C", 0.5, 0.5, 0.1796], ["C", 0.6667, 0.8333, 0.1796], ["C", 0.5, 1.0, 0.1796], ["C", 0.6667, 0.3333, 0.1796], ["C", 0.8333, 0.6667, 0.1796], ["C", 0.8333, 0.1667, 0.1796], ["Si", 1.0, 0.5, 0.2212], ["Si", 0.1667, 0.8333, 0.2212], ["Si", 0.0, 0.0, 0.2212], ["Si", 0.1667, 0.3333, 0.2212], ["Si", 0.3333, 0.6667, 0.2212], ["Si", 0.3333, 0.1667, 0.2212], ["Si", 0.5, 0.5, 0.2212], ["Si", 0.6667, 0.8333, 0.2212], ["Si", 0.5, 1.0, 0.2212], ["Si", 0.6667, 0.3333, 0.2212], ["Si", 0.8333, 0.6667, 0.2212], ["Si", 0.8333, 0.1667, 0.2212], ["C", 0.1667, 0.6667, 0.235], ["C", 0.3333, 0.0, 0.235], ["C", 0.1667, 0.1667, 0.235], ["C", 0.3333, 0.5, 0.235], ["C", 0.5, 0.8333, 0.235], ["C", 0.5, 0.3333, 0.235], ["C", 0.6667, 0.6667, 0.235], ["C", 0.8333, 0.0, 0.235], ["C", 0.6667, 0.1667, 0.235], ["C", 0.8333, 0.5, 0.235], ["C", 0.0, 0.8333, 0.235], ["C", 0.0, 0.3333, 0.235], ["H", 0.1667, 0.6667, 0.2585], ["H", 0.3333, 0.0, 0.2585], ["H", 0.1667, 0.1667, 0.2585], ["H", 0.3333, 0.5, 0.2585], ["H", 0.5, 0.8333, 0.2585], ["H", 0.5, 0.3333, 0.2585], ["H", 0.6667, 0.6667, 0.2585], ["H", 0.8333, 0.0, 0.2585], ["H", 0.6667, 0.1667, 0.2585], ["H", 0.8333, 0.5, 0.2585], ["H", 0.0, 0.8333, 0.2585], ["H", 0.0, 0.3333, 0.2585], ["Ti", 0.8329, 0.0536, 0.8401], ["Ti", 0.8372, 0.3061, 0.9338], ["O", 0.4469, 0.0653, 0.6927], ["O", 0.8214, 0.4512, 0.9145], ["O", 0.6413, 0.8105, 0.9647], ["O", 0.6257, 0.6374, 0.913], ["O", 0.0166, 0.3337, 0.9128], ["O", 0.4664, 0.5337, 0.7324], ["O", 0.9942, 0.0034, 0.9654], ["O", 0.7004, 0.1178, 0.6899], ["O", 0.7117, 0.1487, 0.9128], ["Ti", 0.0636, 0.2333, 0.882], ["O", 0.2102, 0.7833, 0.7981], ["Ti", 0.3222, 0.8542, 0.7638], ["O", 0.898, 0.4389, 0.8025], ["O", 0.8018, 0.8819, 0.811], ["Ti", 0.2029, 0.4039, 0.8183], ["O", 0.9993, 0.5922, 0.7375], ["O", 0.644, 0.5306, 0.8081], ["O", 0.4722, 0.0209, 0.7453], ["O", 0.199, 0.663, 0.9074], ["O", 0.4006, 0.2574, 0.7551], ["Ti", 0.3443, 0.7372, 0.8258], ["O", 0.9635, 0.7017, 0.8401], ["O", 0.3199, 0.1666, 0.6388], ["O", 0.7529, 0.7192, 0.8583], ["O", 0.3153, 0.2583, 0.6986], ["Hf", 0.5205, 0.4628, 0.7704], ["O", 0.5369, 0.8043, 0.6952], ["O", 0.9889, 0.0392, 0.8601], ["Hf", 0.1548, 0.1287, 0.6665], ["O", 0.3416, 0.659, 0.9639], ["O", 0.6994, 0.4766, 0.7468], ["O", 0.9186, 0.8634, 0.9133], ["O", 0.5165, 0.806, 0.9114], ["O", 0.1446, 0.7305, 0.692], ["O", 0.4659, 0.8389, 0.793], ["O", 0.1858, 0.3499, 0.964], ["O", 0.0055, 0.4851, 0.963], ["Ti", 0.0222, 0.645, 0.6611], ["Hf", 0.1077, 0.9755, 0.9361], ["O", 0.8365, 0.6399, 0.6378], ["O", 0.4426, 0.6588, 0.8443], ["Ti", 0.6879, 0.5174, 0.6667], ["O", 0.136, 0.7986, 0.6371], ["Hf", 0.6657, 0.8965, 0.782], ["O", 0.132, 0.9837, 0.6983], ["O", 0.6458, 0.8143, 0.6382], ["O", 0.5191, 0.5164, 0.6392], ["O", 0.3529, 0.4449, 0.7958], ["Ti", 0.5957, 0.1745, 0.6665], ["Ti", 0.2832, 0.839, 0.892], ["O", 0.8704, 0.6185, 0.6896], ["Ti", 0.0025, 0.3186, 0.6619], ["Ti", 0.3277, 0.3176, 0.9345], ["O", 0.4151, 0.9953, 0.9121], ["Ti", 0.0211, 0.64, 0.808], ["O", 0.4867, 0.3409, 0.9188], ["O", 0.168, 0.1751, 0.9119], ["O", 0.2892, 0.5361, 0.689], ["O", 0.1929, 0.9142, 0.7476], ["Ti", 0.144, 0.5648, 0.7167], ["O", 0.8328, 0.1837, 0.9645], ["O", 0.0159, 0.4987, 0.636], ["Hf", 0.1702, 0.5097, 0.936], ["O", 0.1722, 0.5602, 0.8226], ["O", 0.622, 0.6233, 0.6869], ["O", 0.203, 0.3411, 0.8571], ["O", 0.8468, 0.1976, 0.6381], ["O", 0.3397, 0.8493, 0.8537], ["O", 0.0462, 0.2836, 0.796], ["O", 0.3039, 0.1632, 0.9623], ["O", 0.5233, 0.0344, 0.6377], ["O", 0.822, 0.2954, 0.7472], ["Hf", 0.588, 0.7329, 0.8758], ["O", 0.0052, 0.9995, 0.6379], ["O", 0.3549, 0.6681, 0.6374], ["O", 0.1556, 0.8519, 0.9621], ["O", 0.9866, 0.4466, 0.6893], ["O", 0.3012, 0.7224, 0.7386], ["Ti", 0.8069, 0.4346, 0.7254], ["O", 0.6816, 0.337, 0.963], ["Ti", 0.564, 0.9774, 0.7121], ["Ti", 0.2951, 0.412, 0.7143], ["O", 0.6773, 0.936, 0.7391], ["O", 0.3415, 0.4961, 0.9194], ["O", 0.1517, 0.8984, 0.8921], ["O", 0.5128, 0.9976, 0.9656], ["O", 0.1554, 0.4215, 0.7362], ["Ti", 0.6463, 0.7368, 0.7242], ["O", 0.6603, 0.3402, 0.638], ["O", 0.1526, 0.3191, 0.6375], ["O", 0.7595, 0.1007, 0.8025], ["O", 0.8126, 0.6454, 0.9641], ["O", 0.6628, 0.3607, 0.6912], ["Ti", 0.8807, 0.2849, 0.7848], ["O", 0.8357, 0.8016, 0.7241], ["O", 0.0437, 0.2165, 0.6867], ["O", 0.9223, 0.7038, 0.7867], ["O", 0.6331, 0.7053, 0.7664], ["Hf", 0.9611, 0.8487, 0.8736], ["Ti", 0.7947, 0.6978, 0.8158], ["Ti", 0.5009, 0.6801, 0.6608], ["O", 0.5022, 0.502, 0.9642], ["Hf", 0.6869, 0.4947, 0.9346], ["O", 0.6817, 0.9374, 0.8616], ["Ti", 0.5126, 0.666, 0.9407], ["Hf", 0.334, 0.1048, 0.7251], ["O", 0.9125, 0.2223, 0.8588], ["Ti", 0.5632, 0.9902, 0.9286], ["Hf", 0.0174, 0.789, 0.72]]}, "definitions": "The barrier for holes is the channel's valence edge less the insulator's, and that for electrons is the insulator's conduction edge less the channel's. By our own rule, the glass's valence edge passes over one filled level for every 20 anions, which in oxides usually puts it 0.2 to 0.7 eV under the highest, and with nitrogen can put it further. Its conduction edge passes over up to as many empty levels that are spread over fewer than ten atoms.", "run_times": ["r²SCAN and HSE06 on the channel's crystal (8 atoms): 8 s on 16 vCPUs (Intel Xeon).", "melt, quench and vibrations of the glass with PET-MAD, 6 runs (102 atoms): 1,561 to 2,541 s each on 4 vCPUs (AMD EPYC).", "r²SCAN relaxation of the glass in the DFT code, 6 runs (102 atoms): 176 to 588 s each on 16 vCPUs (AMD EPYC).", "levels of the glass in the DFT code, once with HSE06 and twice with dielectric-dependent PBE0, 6 runs (102 atoms): 340 to 670 s each on 16 vCPUs (AMD EPYC).", "melt and quench of the insulator on the channel with PET-MAD, 10 runs (279 atoms): 821 to 2,908 s each on 16 vCPUs (AMD EPYC, Intel Xeon).", "r²SCAN relaxation of the stack in the DFT code, 10 runs (375 atoms): 236 to 998 s each on 16 vCPUs (AMD EPYC, Intel Xeon)."]}